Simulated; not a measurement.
{"formula": "C14H8N6Ni2", "space_group": "C2/c", "property": "electric field gradients and quadrupole couplings", "method": {"name": "r²SCAN+rVV10", "program": "our DFT code", "known_error": "In our tests on 74 crystals, none a known magnet or with a U, 83 quadrupole couplings lay typically 10% from the measured ones, but small ones can be far off, and in four salts with nearly degenerate d orbitals Fe's Mössbauer splittings were mostly 1.6 to 3 times too large."}, "notes": ["The gradients are for atoms at rest. Vzz is the tensor's principal value of largest size. A coupling is the size of eQVzz/h, for the isotope's tabulated quadrupole moment Q (Stone, IAEA, INDC(NDS)-0833, 2021). A site's number counts its element's sites in the structure's order.", "The gradients are those of the magnetic state, whose order, uneven filling of the orbitals or slight distortion can give a site a gradient or an asymmetry that the structure's symmetry forbids. Where it makes a site's atoms differ, the largest is given. An NQR line leaves out the hyperfine field of that order, which would split it.", "Our tests had no ²H, and no ¹⁴N in a molecule. Where water or a CH₃, NH₃ or NH₄ group turns, a measured coupling is an average, and can be far smaller.", "The remaining notes are on the crystal's structure and ground state.", "Without a U, the gap in r²SCAN+rVV10 of a compound with moments on an open d shell can be several times too narrow.", "r²SCAN+rVV10 can choose the wrong magnetic order, or give one to a crystal that really has none."], "caution": "Some of these results are doubtful; see the notes after them.", "values": {"sites": {"Ni1": {"Vzz_1e21_V_per_m2": -5.3, "asymmetry": 0.08, "isotope": "61Ni", "quadrupole_coupling_size_MHz": 20.8, "highest_NQR_line_MHz": 10.4}, "Ni2": {"Vzz_1e21_V_per_m2": 3.3, "asymmetry": 0.25, "isotope": "61Ni", "quadrupole_coupling_size_MHz": 12.9, "highest_NQR_line_MHz": 6.53}, "C1": {"Vzz_1e21_V_per_m2": 3.1, "asymmetry": 0.04}, "C2": {"Vzz_1e21_V_per_m2": 2.35, "asymmetry": 0.87}, "C3": {"Vzz_1e21_V_per_m2": 4.11, "asymmetry": 0.05}, "C4": {"Vzz_1e21_V_per_m2": 3.38, "asymmetry": 0.84}, "C5": {"Vzz_1e21_V_per_m2": -5.43, "asymmetry": 0.03}, "C6": {"Vzz_1e21_V_per_m2": 2.99, "asymmetry": 0.17}, "C7": {"Vzz_1e21_V_per_m2": -5.38, "asymmetry": 0.1}, "N1": {"Vzz_1e21_V_per_m2": -6.51, "asymmetry": 0.1, "Vzz_axis": "at 57° to its shortest bond (to C)", "isotope": "14N", "quadrupole_coupling_size_MHz": 3.22, "highest_NQR_line_MHz": 2.49}, "N2": {"Vzz_1e21_V_per_m2": -5.92, "asymmetry": 0.26, "Vzz_axis": "towards a neighbouring C", "isotope": "14N", "quadrupole_coupling_size_MHz": 2.93, "highest_NQR_line_MHz": 2.38}, "N3": {"Vzz_1e21_V_per_m2": -6.01, "asymmetry": 0.26, "Vzz_axis": "towards a neighbouring C", "isotope": "14N", "quadrupole_coupling_size_MHz": 2.97, "highest_NQR_line_MHz": 2.42}, "H1": {"Vzz_1e21_V_per_m2": 2.8, "asymmetry": 0.04, "isotope": "2H", "quadrupole_coupling_size_MHz": 0.194, "highest_NQR_line_MHz": 0.147}, "H2": {"Vzz_1e21_V_per_m2": 2.89, "asymmetry": 0.05, "isotope": "2H", "quadrupole_coupling_size_MHz": 0.2, "highest_NQR_line_MHz": 0.152}, "H3": {"Vzz_1e21_V_per_m2": 2.87, "asymmetry": 0.07, "isotope": "2H", "quadrupole_coupling_size_MHz": 0.198, "highest_NQR_line_MHz": 0.152}, "H4": {"Vzz_1e21_V_per_m2": 2.87, "asymmetry": 0.07, "isotope": "2H", "quadrupole_coupling_size_MHz": 0.198, "highest_NQR_line_MHz": 0.152}}}, "structure": {"cell": {"a": 6.464, "b": 16.583, "c": 11.714, "beta": 91.54}, "sites": [["Ni", "4a", 0, 0, 0], ["Ni", "4e", 0, 0.3689, 0.25], ["C", "8f", 0.0458, 0.2919, 0.9006], ["C", "8f", 0.0949, 0.1977, 0.217], ["C", "8f", 0.1235, 0.3676, 0.8758], ["C", "8f", 0.1545, 0.2245, 0.8658], ["C", "8f", 0.1807, 0.0737, 0.5643], ["C", "8f", 0.1951, 0.1272, 0.1844], ["C", "8f", 0.1951, 0.0281, 0.8963], ["N", "8f", 0.169, 0.2711, 0.1902], ["N", "8f", 0.1818, 0.4494, 0.1668], ["N", "8f", 0.2044, 0.3829, 0.3887], ["H", "8f", 0.0435, 0.4218, 0.9011], ["H", "8f", 0.0959, 0.2845, 0.5535], ["H", "8f", 0.0987, 0.1647, 0.8834], ["H", "8f", 0.1357, 0.0688, 0.208]], "relaxed_in": "r²SCAN+rVV10", "starting_structure": "a measured one from the Crystallography Open Database"}, "ground_state": {"method": "r²SCAN+rVV10", "program": "our DFT code", "energy_above_hull_meV_per_atom": 227, "magnetic_order": "ferromagnetic", "kind_of_order_is_decided_in_this_method": false}, "notes_on_the_results": {"notes": ["By Löwdin's projections, N1's p orbital along the axis of Vzz holds 1.55 electrons, and the two across it 1.20 each on average; N2's p orbital along the axis of Vzz holds 1.47 electrons, and the two across it 1.20 each on average; N3's p orbital along the axis of Vzz holds 1.47 electrons, and the two across it 1.20 each on average. These counts move charge from anions to cations, so they compare only between sites with like neighbours, and to about 0.03 electron. In our tests such counts followed large changes of a gradient, but not always those of about 10%.", "The gradient at Ni1 and Ni2 is less sure than the known error says. In our repeats of gradients over 0.3 × 10²¹ V/m² that passed our other checks, our DFT code's and VASP's sizes differed by over a quarter at 17 of 48 sites of Ni and 12 of 44 of Ir, against 4% of all others.", "Where the asymmetry is near 1, Vzz's sign and axis say little.", "The remaining notes are on the crystal's structure and ground state.", "The magnetic order is undecided, since the lowest states are too close to rank with confidence."]}, "run_times": {"this_property": ["Our DFT code, r²SCAN+rVV10 single point with electric field gradients (60 atoms, 72 k-points, spin-polarised): 91 s on 16 vCPUs (AMD EPYC).", "Our DFT code, r²SCAN+rVV10 single point (60 atoms, 72 k-points, spin-polarised): 97 s on 16 vCPUs (AMD EPYC).", "Together these used 50 vCPU-minutes."]}}